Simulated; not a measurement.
{"property": "XPS core-level shifts at a defect", "host": "zircon, ZrSiO₄", "formula": "ZrSiO4", "space_group": "I4_1/amd", "defect": "P on a site of Si", "symbol": "P_Si(+1)", "charge": 1, "series": ["Core-level shifts of the host's atoms around a guest on a site of Si in zircon, ZrSiO₄"], "method": "Every value is calculated by DFT, and not measured, in the plane-wave PAW program VASP 6.6.1. The cell has 180 sites, on a lattice from r²SCAN in our DFT code, with one mean-value k-point, a cutoff of 410 eV and the PAW files O, P_GW, Si_GW and Zr_sv. The start is the lowest state of this charge in an earlier search of many sites, shapes and spins, in r²SCAN and HSE06. Its relaxation is in the meta-GGA r²SCAN, as a closed shell. That state's bonds, charges and core levels are used to choose at most three atoms, within 5.5 Å of the defect. On that structure, r²SCAN, the screened hybrid HSE06 and the GGA PBEsol give each one's binding energy as the difference of two total energies (ΔSCF), without and with a whole core hole. Its electron leaves the cell, the valence electrons relax, and the atoms and the other core electrons are held. The hole has no spin, and there is no spin–orbit coupling. Such an energy holds a constant of the PAW file, so only its shift is given, from a reference in the same supercell. Our own code aligns each cell with the perfect one by its far atoms' core levels, and takes out the potential of a charged defect's images, as Kumagai and Oba's point charges (Phys. Rev. B 89, 195205) in the crystal's calculated static permittivity. Bader charges are from critic2, with the smooth valence density summed in the whole density's basins, so they can differ from all-electron ones. The warm-ups start from neutral atoms' density, which in a charged cell draws a harmless warning from VASP's mixer (BRMIX).", "definitions": "A positive shift is to a higher binding energy. It's that between two peaks of one sample, with one Fermi level, in the limit of few defects. A defect that moves the Fermi level also moves all the peaks together, which isn't counted. A charged defect's own potential is counted, with no screening by free carriers or by a nearby defect of the other sign. The initial-state part is from the Kohn–Sham core level in the ground state, and the screening part is the rest, which is negative where the electrons screen the hole better than at the reference. The final state is the one that an SCF with a closed shell reached, and there are no satellites, widths or intensities. Few atoms lie beside a dilute defect, so a shift doesn't show that its peak could be seen. A small v is a vacancy.", "lab_check": "This method missed its lab check, whose mark was a mean miss of 25%. On 36 shifts of a host's atom with one or two known bonds changed, r²SCAN's mean miss was 0.63 eV, or 56% of the measured shifts' mean size (59% in HSE06 and 52% in PBEsol). Of the 34 that were measured at 0.3 eV or more, it gave 33 the right sign and 1 almost no shift, but it gave the smaller shift of Si–H in silicon the wrong sign. All are lines of O, C, Si, Ge or As, so no metal's line was checked, and none was measured at a lone defect in a bulk crystal. They are of the same bond at a surface, at an interface or in a film, where its strain, screening and charge differ. Our shift was too large in 13 of the 14 where our defect was charged (mostly O–H), and too small in 15 of the 22 where it was neutral. On 6 shifts between two forms of a guest, mostly in heavily doped or implanted samples, r²SCAN's mean miss was 2.55 eV (89%), with every sign right. Most of that miss is from two shifts in SiO₂ between forms of opposite charge, which it made about 2.5 times too large.", "known_error": "In our tests in r²SCAN, a cell about twice as large moved 35 shifts at 16 charged defects by a mean 0.02 eV (1.5% of their mean size) and at most 0.08, and 12 shifts at 6 neutral ones by a mean 0.04 eV (6%) and at most 0.15, at a deep defect in silicon. A cutoff of 600 eV with harder PAW files for the light elements moved 20 shifts by a mean 0.01 eV (0.7%). Like atoms' core levels in the perfect cells differ by up to 0.04 eV, and mostly by under 0.01, so a shift of under 0.1 eV means little. Searching 61 defects again, with three times the random moves, found a lower state at 7 of their 183 stable charges (4%).", "notes": ["P's own line isn't given, as this defect is the reference for P's other forms in this crystal.", "In our tests on a few gas molecules, the frozen core of this PAW file for Si made Si 2p shifts about 10% larger than all-electron ΔSCF's in PySCF with bonds to F or Cl, and about 20% with bonds to O."], "lines": [{"line": "O 1s", "atom": "O2", "which": "the O whose bonds the defect changes most, or one of several such, which is on or near a site of its own, 1.5 Å from the nearest part of the defect", "neighbours_in_r²SCAN": "1 P at 1.54 Å and 2 Zr at 2.23 to 2.36 Å", "Bader_charge_in_r²SCAN_e": -1.49, "against": "the line of O in the perfect crystal", "shift_eV": {"r²SCAN": 1.37, "HSE06": 1.39, "PBEsol": 1.29}, "agreement_between_methods": "The three methods agree on the sign. They span 0.10 eV, or 7% of their mean size.", "parts_in_r²SCAN_eV": {"initial_state": 1.18, "screening": 0.19}, "alignment_and_images_included_in_r²SCAN_eV": 0.25, "reference_sites_in_r²SCAN": [{"neighbours": "1 Si at 1.62 Å and 2 Zr at 2.13 to 2.28 Å", "Bader_charge_e": -1.48}]}, {"line": "Zr 3d", "atom": "Zr7", "which": "of the Zr at and around the defect, the one with the largest initial-state shift, which is on or near a site of its own, 3.0 Å from the nearest part of the defect", "neighbours_in_r²SCAN": "8 O at 2.12 to 2.36 Å", "Bader_charge_in_r²SCAN_e": 2.75, "against": "the line of Zr in the perfect crystal", "shift_eV": {"r²SCAN": 0.43, "HSE06": 0.46, "PBEsol": 0.41}, "agreement_between_methods": "The three methods agree on the sign. They span 0.05 eV, or 12% of their mean size.", "parts_in_r²SCAN_eV": {"initial_state": 0.44, "screening": -0.01}, "alignment_and_images_included_in_r²SCAN_eV": 0.24, "reference_sites_in_r²SCAN": [{"neighbours": "8 O at 2.13 to 2.28 Å", "Bader_charge_e": 2.75}]}, {"line": "Si 2p", "atom": "Si17", "which": "of the Si at and around the defect, the one with the largest initial-state shift, which is on or near a site of its own, 3.6 Å from the nearest part of the defect", "neighbours_in_r²SCAN": "4 O at 1.62 to 1.63 Å", "Bader_charge_in_r²SCAN_e": 3.19, "against": "the line of Si in the perfect crystal", "shift_eV": {"r²SCAN": 0.25, "HSE06": 0.25, "PBEsol": 0.24}, "agreement_between_methods": "The three methods agree on the sign. They span 0.01 eV, or 4% of their mean size.", "parts_in_r²SCAN_eV": {"initial_state": 0.25, "screening": 0.0}, "alignment_and_images_included_in_r²SCAN_eV": 0.24, "reference_sites_in_r²SCAN": [{"neighbours": "4 O at 1.62 Å", "Bader_charge_e": 3.19}]}], "structure_in_r²SCAN": {"shape": "One P lies on a 4-fold site of Si, with 4 O at 1.54 Å.", "largest_force_eV_per_Å": 0.02, "triplet_above_the_closed_shell_at_this_structure_and_k_point_eV": 5.33, "nearest_and_most_shifted_atoms": {"columns": "atom, x, y and z (Å from the defect's middle), Bader charge (e), and initial-state shift (eV; O 1s, Si 2p and Zr 3d) from its own site in the perfect crystal, or for one of the defect's own atoms from its reference", "rows": ["P1 0.000 0.000 0.000 +3.75 –", "O2 0.000 -1.181 -0.990 -1.49 +1.18", "O3 0.001 1.181 -0.990 -1.49 +1.17", "O4 -1.181 0.000 0.991 -1.49 +1.17", "O5 1.181 0.000 0.991 -1.49 +1.17", "Zr6 0.000 0.000 3.036 +2.75 +0.43", "Zr7 0.000 0.000 -3.036 +2.75 +0.44", "O8 0.000 -2.071 2.556 -1.48 +0.29", "O9 0.000 2.071 2.556 -1.48 +0.29", "O10 2.071 0.000 -2.556 -1.48 +0.29", "O11 -2.071 0.001 -2.556 -1.48 +0.29", "O12 -1.217 -3.314 0.423 -1.48 +0.26", "O13 -3.314 1.217 -0.423 -1.48 +0.26", "O14 3.314 -1.217 -0.423 -1.48 +0.26", "O15 1.217 3.315 0.423 -1.48 +0.26", "O16 1.216 -3.315 0.422 -1.48 +0.26", "Si17 -0.001 -3.308 1.502 +3.19 +0.25", "Zr18 -0.001 -3.362 -1.479 +2.75 +0.39", "Zr19 0.001 3.362 -1.479 +2.75 +0.39"]}, "primitive_cell_Å": ["3.3114 3.3114 2.9940", "-3.3114 -3.3114 2.9940", "3.3114 -3.3114 -2.9940"], "supercell_matrix": [[-3, -2, -2], [2, 0, -1], [0, -1, 2]], "nearest_image_Å": 13.8}, "run_times": ["r²SCAN relaxation in VASP, with core levels and a triplet's single point (180 atoms): 1,321 s on 16 vCPUs (AMD EPYC).", "r²SCAN relaxation of the perfect cell in VASP, with core levels (180 atoms): 726 s on 16 vCPUs (AMD EPYC).", "r²SCAN single point in VASP, and its Bader charges in critic2, 2 runs (180 atoms): 317 to 468 s each on 16 vCPUs (Intel Xeon).", "r²SCAN single points without a core hole and with each, in VASP, from a semilocal warm-up, 4 runs (180 atoms): 454 to 1,548 s each on 16 vCPUs (AMD EPYC).", "HSE06 single point without a core hole, in VASP, from a semilocal warm-up, 2 runs (180 atoms): 1,585 to 2,175 s each on 16 vCPUs (AMD EPYC).", "HSE06 single point with a core hole, in VASP, from a semilocal warm-up, 6 runs (180 atoms): 1,295 to 1,931 s each on 16 vCPUs (AMD EPYC).", "PBEsol single points without a core hole and with each, in VASP, from a semilocal warm-up, 4 runs (180 atoms): 409 to 952 s each on 16 vCPUs (AMD EPYC).", "PBEsol single point without a core hole, in VASP, from a semilocal warm-up (180 atoms): 254 s on 16 vCPUs (AMD EPYC)."]}